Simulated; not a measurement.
{"formula": "Bi2O2Se", "space_group": "I4/mmm", "property": "the band gap as a Kohn–Sham gap plus an explicit derivative discontinuity", "method": {"name": "the GLLB-SC potential, starting from the crystal as relaxed in r²SCAN", "program": "GPAW 26.7.0", "run_in": "GLLB-SC", "in_general": "Kuisma and colleagues' potential (2010) models exact exchange, and jumps when an electron is added. It runs self-consistently on the ground state's structure, in any antiferromagnetic order, without spin–orbit coupling. Against measured gaps (Tran and Blaha's list, 2017), at measured cells, ours err by 0.35 eV without bias for 29 common s–p semiconductors. They average 0.8 eV too high for 19 wide-gap insulators, and 0.9 too low for four copper(I) compounds. GPAW gives the levels and the discontinuity, and our own scripts find the band edges. Any check in JDFTx uses pseudopotentials from an atomic solver of our own, since it can't read GPAW's files."}, "values": {"band_gap_in_GLLB-SC_in_eV": 1.6, "excess_of_the_least_direct_gap_over_the_band_gap_in_GLLB-SC_in_eV": 0.84}, "structure": {"cell": {"a": 3.893, "c": 12.287}, "sites": [["Bi", "4e", 0, 0, 0.3524], ["O", "4d", 0, 0.5, 0.25], ["Se", "2a", 0, 0, 0]], "relaxed_in": "r²SCAN", "starting_structure": "a calculated one from the Materials Project"}, "notes_on_the_results": {"notes": ["Band gap in GLLB-SC, by GPAW, on the structure that r²SCAN gave: 1.60 eV, indirect, from the zone-boundary point k = (0.5, 0, 0.5) to Γ. The least direct gap is 2.45 eV, at Γ. Here k is in the reciprocal axes of the conventional cell.", "The Kohn–Sham levels lie 1.14 eV apart, and the derivative discontinuity raises the empty ones by 0.47 eV.", "Band gap in r²SCAN itself, by our DFT code in the ground state: 0.84 eV, indirect, from the zone-boundary point k = (0.5, 0, 0.5) to Γ."]}, "run_times": {"this_calculation": ["GPAW, GLLB-SC ground state and band-edge search (5 atoms, 243 k-points): 56 s on 16 vCPUs (AMD EPYC)."]}}